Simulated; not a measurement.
{"formula": "CuSb6O8(SO4)2", "space_group": "P-1", "property": "dielectric response", "method": {"name": "r²SCAN+rVV10 finite displacements for the vibrations and the Born charges, by forces and Berry phases, and HSE06 perturbation theory for the electronic permittivity, at 0 K, in its magnetic order", "program": "dft", "known_error": "In our tests of this method on magnetic insulators in which HSE06 gave a value, most of them with a U, the electronic permittivity was typically 5% from the measured one (12 crystals, whose mean errors reached 10%), and the static one typically 7% (15, many measured at room temperature, whose mean errors reached 21%), but no tested crystal was made of layers or chains."}, "notes": ["Perturbation theory here doesn't take r²SCAN with spin, so the electronic permittivity is HSE06's, on the same structure.", "The indices and the reflectance, at normal incidence, hold well below the gap and above the vibrations, and the polarisability is by Clausius and Mossotti's relation. A single permittivity is a mean over directions, and the single index and the reflectance follow from the mean electronic permittivity. The principal indices are listed lowest first, and the birefringence is their spread.", "Tensors have x along a and y in the plane of a and b, and a Born tensor is that of the atom at its site's listed position, with a row for each direction of the field. An element's sites are numbered in the structure's order.", "The listed frequencies are harmonic, at Γ and transverse, with each degenerate set given once. Stability away from Γ wasn't calculated.", "The values leave out spin–orbit coupling.", "The remaining notes are on the crystal's structure and ground state.", "r²SCAN binds monovalent Cu in oxides too weakly against divalent Cu and the metal, by about 0.1 eV for each Cu atom in our test against measurement. So it makes Cu₂O unstable against CuO and Cu, though the real one is stable.", "Without a U, the gap in r²SCAN+rVV10 of a compound with moments on an open d shell can be several times too narrow.", "r²SCAN+rVV10 can choose the wrong magnetic order, or give one to a crystal that really has none."], "caution": "Some of these results are doubtful; see the notes after them.", "values": {"static_permittivity": null, "electronic_permittivity": 3.89, "ionic_permittivity": null, "refractive_index": 1.97, "principal_refractive_indices": [1.917, 1.988, 2.008], "birefringence": 0.091, "reflectance_below_the_gap": 0.107, "electronic_polarisability_Å3_per_formula_unit": 42.5, "static_permittivity_tensor": null, "electronic_permittivity_tensor": [[3.92, 0.08, -0.13], [0.08, 3.96, 0.06], [-0.13, 0.06, 3.78]], "born_charges_e": [{"site": "Cu", "mean": 1.74, "tensor": [[1.86, 0.24, -0.8], [0.17, 1.46, 0.15], [-0.62, 0.17, 1.91]]}, {"site": "Sb1", "mean": 3.98, "tensor": [[4.27, -0.24, -0.26], [0.19, 4.04, -0.02], [-0.48, -0.2, 3.64]]}, {"site": "Sb2", "mean": 3.82, "tensor": [[4.4, -0.26, -0.22], [-0.56, 3.49, 0.24], [-0.33, 0.16, 3.56]]}, {"site": "Sb3", "mean": 3.6, "tensor": [[3.0, -0.12, 0.34], [0.05, 4.06, -0.56], [0.25, -0.25, 3.75]]}, {"site": "O1", "mean": -2.05, "tensor": [[-2.34, -1.11, 0], [-0.86, -2.03, -0.53], [0.1, -0.31, -1.78]]}, {"site": "O2", "mean": -2.07, "tensor": [[-1.77, 0.62, 0.01], [0.7, -2.7, -0.72], [0.1, -0.89, -1.73]]}, {"site": "O3", "mean": -1.84, "tensor": [[-2.61, 0.18, 0.6], [0.24, -1.34, 0.1], [0.39, 0.03, -1.56]]}, {"site": "O4", "mean": -2.09, "tensor": [[-1.94, -0.9, 0.5], [-0.99, -2.36, 0.55], [0.53, 0.81, -1.97]]}, {"site": "O5", "mean": -1.89, "tensor": [[-1.52, 0.09, -0.34], [0.17, -1.29, -0.29], [-0.73, -0.28, -2.84]]}, {"site": "O6", "mean": -2.05, "tensor": [[-1.79, -0.64, 0.29], [-1.04, -2.2, -1.03], [-0.15, -0.72, -2.16]]}, {"site": "O7", "mean": -2.39, "tensor": [[-2.58, 1.49, 0.12], [0.88, -2.48, 0.85], [0.28, 0.72, -2.11]]}, {"site": "O8", "mean": -2.15, "tensor": [[-1.82, 0.38, 0.63], [1.04, -2.33, 1.23], [0.35, 0.79, -2.3]]}, {"site": "S", "mean": 4.24, "tensor": [[3.75, 0.38, -1.28], [0.11, 4.4, 0.11], [0.01, 0.05, 4.56]]}], "infrared_active_frequencies_cm-1": [50, 83, 93, 103, 109, 116, 124, 133, 138, 161, 172, 185, 213, 223, 234, 250, 291, 296, 313, 409, 440, 454, 463, 498, 515, 549, 579, 590, 607, 617, 666, 698, 944, 985, 1100, 1176], "permittivity_that_each_adds": null, "other_optical_frequencies_cm-1": [55, 57, 69, 93, 95, 106, 118, 126, 139, 149, 156, 171, 181, 191, 206, 239, 242, 272, 321, 407, 435, 441, 460, 501, 525, 562, 585, 596, 616, 631, 700, 716, 946, 985, 1091, 1172], "highest_polar_longitudinal_frequency_cm-1": 1209}, "structure": {"cell": {"a": 5.514, "b": 7.654, "c": 9.263, "alpha": 96.37, "beta": 93.7, "gamma": 109.89}, "sites": [["Cu", "1a", 0, 0, 0], ["Sb", "2i", 0.2963, 0.9822, 0.7195], ["Sb", "2i", 0.3423, 0.356, 0.303], ["Sb", "2i", 0.3431, 0.6636, 0.9829], ["O", "2i", 0.0361, 0.16, 0.1835], ["O", "2i", 0.058, 0.5187, 0.2715], ["O", "2i", 0.1058, 0.2603, 0.5982], ["O", "2i", 0.2482, 0.8499, 0.2533], ["O", "2i", 0.323, 0.7342, 0.4791], ["O", "2i", 0.3314, 0.129, 0.9227], ["O", "2i", 0.4422, 0.7985, 0.7961], ["O", "2i", 0.4638, 0.48, 0.1278], ["S", "2i", 0.1283, 0.712, 0.3559]], "relaxed_in": "r²SCAN+rVV10", "starting_structure": "a measured one from the Crystallography Open Database"}, "ground_state": {"method": "r²SCAN+rVV10", "program": "dft", "energy_above_hull_meV_per_atom": 10, "magnetic_order": "antiferromagnetic"}, "notes_on_the_results": {"notes": ["Light that passes straight through the layers has indices of 1.963 and 2.006, which differ by 0.043.", "The static permittivity is too unsure to count as a result. A polar vibration, at 50 cm⁻¹, is too near zero to tell whether the crystal would distort, since for such a vibration a real frequency under 60 cm⁻¹ can't be told from an imaginary one. As calculated, the static permittivity would be principal values of 13.8, 14.5 and 18.3, with a mean of 15.5. The polar vibrations' mean frequency, weighted by what each adds and taken over inverse squares, is only roughly 89 cm⁻¹.", "The lowest optical vibration's kinetic energy is 66% O, 15% Sb and 13% S, and the highest one's 55% O and 45% S.", "Where the gap without exact exchange is narrow or closed, as it is here, HSE06's electronic permittivity can be far off.", "The structure's symmetry forbids piezoelectricity.", "For comparison, the crystal was relaxed again and calculated wholly in PBEsol, with a U of 7 eV on Cu, without dispersion forces. Its volume there is 1.8% larger. That gives a mean electronic permittivity of 4.56 and a static one of 18.5, with the lowest vibration at 41 cm⁻¹. That relaxation, and any run in PBEsol with phonons or Berry phases, count in this record's times, but not in its values."]}, "run_times": {"this_property": ["r²SCAN+rVV10 finite-difference Γ-point phonons with their ground state (50 atoms, 36 k-points, spin-polarised): 12 h on 16 vCPUs (AMD EPYC).", "r²SCAN+rVV10 single point with Berry-phase polarisation, 76 runs (50 atoms, 84 k-points, spin-polarised): 17 to 39 min each on 16 vCPUs, summing to 31 h.", "HSE06 single point (50 atoms, 12 k-points, spin-polarised): 1.9 min on 16 vCPUs (AMD EPYC).", "HSE06 DFPT permittivity and Born charges with their ground state (50 atoms, 12 k-points, spin-polarised): 2.4 h on 32 vCPUs (AMD EPYC).", "PBEsol+U single point, 2 runs (50 atoms, 16 k-points, spin-polarised): 16 s each on 16 vCPUs (AMD EPYC).", "PBEsol+U search for the lowest filling of the orbitals (50 atoms, 6 k-points, spin-polarised, light settings): 36 s on 4 vCPUs (AMD EPYC).", "PBEsol+U relaxation, 2 runs (50 atoms, spin-polarised): 57 s (60 k-points, 2 steps) and 73 s (16 k-points, 12 steps) on 16 vCPUs (AMD EPYC).", "PBEsol+U single point with band energies, 2 runs (50 atoms, 60 k-points, spin-polarised): 59 s (bands at 30 k-points) and 2.2 min (bands at 81 k-points) on 16 vCPUs (AMD EPYC).", "PBEsol+U DFPT Γ-point phonons, permittivity and Born charges with their ground state (50 atoms, 36 k-points, 144-point k-mesh for the field's response in a reduced basis, spin-polarised): 7.6 h on 32 vCPUs (Intel Xeon).", "Together these used 1009 vCPU-hours."]}}